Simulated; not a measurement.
{"formula": "MgVSiO5", "space_group": "P1", "property": "refractive index and optical absorption", "method": {"name": "r²SCAN+U by independent particles, moved to HSE06's gap, without excitons, local fields, phonons or spin–orbit coupling", "program": "dft", "known_error": "We have no test on magnets, and in our tests on 54 other crystals with direct gaps over 1.2 eV, it missed the refractive index measured below the gap by 3% on average."}, "notes": ["The onsets share the error of HSE06's gap. In our tests on seven magnetic oxides of Ti or V, HSE06's gap was 0.9 to 2.2 eV wider than the measured one.", "The remaining notes are on the crystal's structure and ground state.", "r²SCAN+U can choose the wrong magnetic order, or give one to a crystal that really has none.", "A U can give moments to a compound with one d electron that really has none, as it does the metal SrVO₃, and VO₂, whose ions really pair."], "caution": "Some of these results are doubtful; see the notes after them.", "values": {"refractive_index_at_long_wavelengths": 1.93, "electronic_permittivity": 3.72, "refractive_index_at_589_nm": 1.98, "refractive_index_at_589_nm_by_polarisation": {"nearly perpendicular to the ac plane": 1.9, "at 8° from a": 1.92, "at 8° from c": 2.11}, "birefringence_at_long_wavelengths": 0.175, "birefringence_at_589_nm": 0.201, "abbe_number": 25, "onset_of_direct_absorption_at_1_per_μm_eV": 3.23, "onset_above_band_gap_eV": 0.29, "onset_of_direct_absorption_at_10_per_μm_eV": 4.79, "direct_absorption_at_589_nm_per_μm": 0, "efficiency_of_an_ideal_solar_cell_0.5_μm_thick_by_direct_absorption_percent": 2.6}, "structure": {"cell": {"a": 5.083, "b": 5.325, "c": 6.952, "alpha": 104.85, "beta": 101.59, "gamma": 107.94}, "sites": [["Mg", "1a", 0, 0, 0], ["Mg", "1a", 0.2895, 0.6078, 0.4971], ["V", "1a", 0.6307, 0.287, 0.2165], ["V", "1a", 0.6653, 0.2714, 0.7106], ["Si", "1a", 0.3446, 0.6012, 0.934], ["Si", "1a", 0.9569, 0.9516, 0.4463], ["O", "1a", 0.0712, 0.4888, 0.7217], ["O", "1a", 0.2538, 0.0436, 0.6333], ["O", "1a", 0.3334, 0.3871, 0.0665], ["O", "1a", 0.3471, 0.8992, 0.0738], ["O", "1a", 0.5449, 0.3568, 0.443], ["O", "1a", 0.63, 0.6429, 0.8505], ["O", "1a", 0.6799, 0.9262, 0.5355], ["O", "1a", 0.7517, 0.2213, 0.9415], ["O", "1a", 0.9424, 0.6478, 0.3051], ["O", "1a", 0.9531, 0.1491, 0.2986]], "relaxed_in": "r²SCAN+U (U = 1 eV on V)", "starting_structure": "a calculated one from the Materials Project"}, "ground_state": {"method": "r²SCAN+U", "program": "dft", "energy_above_hull_meV_per_atom": 46, "magnetic_order": "antiferromagnetic", "kind_of_order_is_decided_in_this_method": false}, "notes_on_the_results": {"notes": ["Every transition is moved up by 1.59 eV, which makes the least direct gap 2.95 eV, as in HSE06. That is also its band gap, to within 0.02 eV.", "The transition across r²SCAN+U's least direct gap is forbidden or nearly so: its Kane energy 2|p|²/m is under 0.01 eV. No transition at that point up to 3.0 eV higher has a mean Kane energy of 1 eV.", "Some polarisation reaches 1 per μm at 3.21 eV, and each has done so by 3.88 eV. But they don't all reach it at once until 4.46 eV.", "Up to 10 eV, the mean ε₂, smoothed by 0.1 eV, has peaks of 0.27 at 3.4 eV, 3.1 at 6.1 eV and 3.6 at 8.3 eV.", "Sunlight (AM1.5G) offers 2.2 mA/cm² above the band gap of 2.94 eV, of which a film 500 nm thick on a mirror, with no reflection at its front, absorbs 1.1. With only the radiative loss of a perfect absorber with that gap, a film's efficiency would be 2.6%. That is as uncertain as the absorption near the edge.", "The shift exceeds the gap that it corrects, so the strength of the absorption near the edge is uncertain. Where that absorption is strong, the index is uncertain too, even at long wavelengths. In a magnet one shift for all transitions is crude, and those within an ion's own shell, which colour many such crystals, are missing.", "The remaining notes are on the crystal's structure and ground state.", "Learned potentials relaxed some other structures of this formula and put them higher, and DFT didn't calculate them, so one may still be lower.", "The magnetic order is undecided, since the lowest states are too close to rank with confidence.", "The gap depends on the order: in r²SCAN+U and on the same k-points, another state, with a net moment of 1.0 μB per formula unit, has a gap that is 0.08 eV narrower."]}, "run_times": {"this_property": ["HSE06 single point with band energies (32 atoms, 24 k-points, bands at 4 k-points, spin-polarised): 95 s on 16 vCPUs (AMD EPYC).", "r²SCAN+U single point with independent-particle optics (32 atoms, 120 k-points, 60-point k-mesh for the optics, 214 bands, k·p interpolation between the k-points, spin-polarised): 2.5 min on 16 vCPUs (AMD EPYC).", "r²SCAN+U single point with independent-particle optics (32 atoms, 120 k-points, 1 k-point for the optics, 59 empty bands, spin-polarised): 3.1 min on 16 vCPUs (AMD EPYC).", "Together these used 1.9 vCPU-hours."]}}